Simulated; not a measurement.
{"formula": "Li9Mg3(PO4)4F3", "space_group": "P6_3", "property": "Bader charges", "method": {"name": "r²SCAN, with Bader's analysis of the density", "program": "our DFT code", "known_error": "In our tests on over 100 crystals, our DFT code's and VASP's mean charges of an element differed by 0.01 e in the median, and by about 0.3 e at most, in perchlorates, where our DFT code's match a calculation with all the electrons."}, "notes": ["A Bader charge is not an oxidation state: in a salt it's usually smaller, and in an alloy it also counts how the atoms share the space.", "Our own script averages the atoms' charges, and gives any maximum of the density on a bond between two like atoms of a non-metal or metalloid to those atoms.", "The remaining notes are on the crystal's structure and ground state.", "The gap in r²SCAN is typically 20 to 30% too narrow, by our tests."], "structure": {"cell": {"a": 12.597, "c": 5.005}, "sites": [["Li", "6c", 0.0819, 0.168, 0], ["Li", "6c", 0.0872, 0.419, 0.0858], ["Li", "6c", 0.1752, 0.5649, 0.5507], ["Mg", "6c", 0.0664, 0.6406, 0.0839], ["P", "2b", "1/3", "2/3", 0.0582], ["P", "6c", 0.1524, 0.8337, 0.5979], ["O", "2b", "1/3", "2/3", 0.7485], ["O", "6c", 0.0711, 0.7154, 0.4445], ["O", "6c", 0.0846, 0.1773, 0.5988], ["O", "6c", 0.0992, 0.3803, 0.4708], ["O", "6c", 0.1648, 0.8057, 0.895], ["O", "6c", 0.2019, 0.6039, 0.1682], ["F", "6c", 0.0409, 0.5241, 0.7749]], "relaxed_in": "r²SCAN", "starting_structure": "a calculated one from the Materials Project"}, "values": {"mean_charges_e": {"Li": 0.91, "Mg": 1.78, "P": 3.88, "O": -1.64, "F": -0.91}, "mean_basin_volumes_Å3": {"Li": 3.2, "Mg": 4.5, "P": 2.7, "O": 15.7, "F": 13.1}}, "ground_state": {"method": "r²SCAN", "program": "our DFT code", "energy_above_hull_meV_per_atom": 8, "magnetic_order": "none"}, "run_times": {"this_property": ["Our DFT code, r²SCAN single point with Bader charges (70 atoms, 72 k-points): 44 s on 16 vCPUs (AMD EPYC)."]}}